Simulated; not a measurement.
{"formula": "Sc1.5In0.5Si2O7", "space_group": "C2/m", "property": "random alloy", "of": {"alloy": "(Sc1-xInx)2Si2O7", "x": 0.25}, "method": {"name": "r²SCAN on a special quasirandom cell of 110 atoms, at 0 K and without the entropy of mixing; the gap is HSE06's without spin–orbit coupling, self-consistent on one k-point, plus what a dense mesh adds in the end members, and with degenerate band edges averaged", "program": "The DFT code, and icet 4.0 for the arrangement", "known_error": "In our tests on crystals other than halides to which it gave 4 to 6 eV, HSE06 missed 14 measured band gaps by 0.4 eV on average, nearly always too narrow, and 28 edges of absorption by as much, either way; in 15 alloys, mostly of tetrahedral semiconductors, its bowing was 0.2 eV off on average."}, "notes": ["In our tests two codes' mixing energies differed by up to 1.3 meV per atom, which here would be 0.04 eV in the interaction parameter.", "The distances are means over each shared site's 6 nearest atoms.", "Our list of phases has no other structure of this formula, so none was compared.", "Coordinates of k are in the reciprocal axes of the conventional cell."], "structure": {"cell": {"a": 6.55, "b": 8.533, "c": 4.694, "beta": 102.8}, "sites": [[{"Sc": 0.75, "In": 0.25}, "4g", 0, 0.3092, 0], ["Si", "4i", 0.2229, 0, 0.4085], ["O", "2c", 0, 0, 0.5], ["O", "4i", 0.3928, 0, 0.7195], ["O", "8j", 0.2357, 0.157, 0.2144]], "relaxed_in": "r²SCAN", "starting_structure": "one between the relaxed Sc2Si2O7 and In2Si2O7, both begun in the structure of Sc2Si2O7, which is a measured one from the Crystallography Open Database"}, "values": {"band_gap_eV": 5.98, "band_gap_with_spin_orbit_eV": 5.98, "gap_type": "direct", "valence_top_at": "Γ", "conduction_bottom_at": "Γ", "gaps_to_the_conduction_edge_at_other_points_eV": {"zone-boundary point k = (0, 1, 0)": 6.49}, "bowing_at_this_x_eV": 1.67, "end_members_gaps_in_this_structure_eV": {"Sc2Si2O7": 6.39, "In2Si2O7": 4.72}, "mixing_energy_meV_per_atom": 1.6, "interaction_parameter_eV_per_shared_site": 0.046, "formation_energy_eV_per_atom": -3.207, "density_g_per_cm3": 3.8, "volume_Å3_per_atom": 11.63, "volume_above_vegards_law_percent": 0.1, "mean_nearest_neighbour_distances_Å": {"Sc–O": 2.13, "In–O": 2.17}}, "ground_state": {"method": "r²SCAN", "program": "dft", "energy_above_hull_meV_per_atom": 2}, "notes_on_the_results": {"notes": ["The bowing is of the gap at Γ, which is 6.79 eV in Sc2Si2O7 and 4.79 in In2Si2O7.", "The structure is the supercell's average, in Sc2Si2O7's symmetry, and the atoms lie up to 0.07 Å from its sites. A learned potential took the relaxation's first steps, and DFT finished it.", "The formation energy is relative to tetragonal In, hcp Sc (ferromagnetic in r²SCAN, unlike the real metal; the moments lower it by about 40 meV per atom), diamond Si and O₂ molecules."]}, "run_times": {"this_property": ["r²SCAN single point, 7 runs (11 atoms): from 7 s (80 k-points, spin-polarised) to 17 s (288 k-points) on 4 vCPUs, summing to 83 s.", "r²SCAN relaxation, 4 runs (11 atoms): from 7 s (48 k-points, 2 steps) to 13 s (60 k-points, 7 steps) on 4 vCPUs, summing to 41 s.", "r²SCAN relaxation (110 atoms, 2×2×2 k-mesh, 4 steps): 55 s on 16 vCPUs (AMD EPYC).", "r²SCAN single point with band energies, 5 runs (11 atoms): from 3 s (80 k-points, bands at 11 k-points) to 14 s (80 k-points, bands at 145 k-points) on 4 vCPUs, summing to 42 s.", "r²SCAN single point with band energies, 2 runs: 6 s (11 atoms, 80 k-points, bands at 148 k-points) and 27 s (110 atoms, 1 k-point, bands at 8 k-points) on 16 vCPUs (AMD EPYC).", "The learned potential PET-MAD, first guess at the structure, which DFT may not use (11 atoms): 16 s on 4 vCPUs (AMD EPYC).", "The learned potential PET-MAD, relaxations of the shaken end members, with the choice of their supercell (110 atoms): 80 s on 4 vCPUs (AMD EPYC).", "HSE06 single point with band energies, 4 runs (11 atoms, bands at 6 k-points): from 10 s (48 k-points) to 16 s (10 k-points) on 16 vCPUs (AMD EPYC), summing to 53 s.", "icet and the learned potential PET-MAD, search for a special quasirandom structure, and its relaxation to start DFT from (110 atoms): 64 s on 4 vCPUs (AMD EPYC).", "r²SCAN+SOC single point with band energies, 2 runs (11 atoms, 10 k-points, bands at 6 k-points): 13 to 14 s each on 4 vCPUs (AMD EPYC).", "HSE06 single point with unfolded bands (110 atoms, 1 k-point, bands at 6 k-points): 22 min on 16 vCPUs (AMD EPYC).", "Together these used 6.9 vCPU-hours.", "Its runs, timed or not, include those on its pure end members."]}}